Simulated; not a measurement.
{"formula": "CuMnS2", "space_group": "I-42d", "property": "magnetocrystalline anisotropy and orbital moments", "method": {"name": "r²SCAN with spin–orbit coupling, in the projected form, by second variation, summed by tetrahedra, without the spins' canting", "program": "dft", "known_error": "On 20 ferromagnetic metals in our tests, given their measured structures and orders, it had the measured easy direction for 16 and the anisotropy constant within a factor of two for 10, but another order can reverse its sign. r²SCAN has no unique form for spins that can tilt. On 60 random magnets with small cells, in the DFT code but with smearing, older PAW data and coarser k-meshes, the spin–orbit part in its multicollinear form, which we trust less, differed from the projected form's by a median of 21%, and had the other sign for 6."}, "notes": ["The anisotropy is for 0 K, and includes the dipolar energy. We haven't tested the orbital moments against measurements.", "The remaining notes are on the crystal's structure and ground state.", "Without a U, r²SCAN can turn an insulating sulfide or selenide with moments into a metal, as r²SCAN did GaV₄S₈ in our tests, though most such metals had no gap in HSE06 either.", "r²SCAN can give a metal moments that are too large, or that the real one lacks, and can choose the wrong order."], "caution": "Some of these results are doubtful; see the notes after them.", "values": {"anisotropy_constant_MJ_per_m3": -0.0041, "anisotropy_energy_meV_per_magnetic_atom": -0.0019, "easy_plane_at_right_angles_to": "c", "direction_is_clear_of_the_k_point_error": false, "spin_magnetisation_T": 0.62, "orbital_moments_μB": {"spins along c": {"Cu": 0.027, "Mn": 0.003, "S": -0.002}, "spins along a": {"Cu": 0.027, "Mn": 0.002, "S": -0.003}}}, "structure": {"cell": {"a": 5.317, "c": 10.72}, "sites": [["Cu", "4a", 0, 0, 0], ["Mn", "4b", 0, 0, 0.5], ["S", "8d", 0.2386, 0.25, 0.125]], "relaxed_in": "r²SCAN", "starting_structure": "a calculated one from the Open Quantum Materials Database"}, "ground_state": {"method": "r²SCAN", "program": "dft", "energy_above_hull_meV_per_atom": 14, "magnetic_order": "ferromagnetic"}, "notes_on_the_results": {"notes": ["Spin–orbit coupling is added to the collinear state by second variation. In r²SCAN the spin moments within atomic spheres are Cu −0.21, Mn 3.90, S −0.08 μB.", "The spins come out lying in the plane at right angles to c. Along c they cost 0.0019 meV per magnetic atom more, so K = −0.004 MJ/m³, to within about 0.041 from the k-points and how they are summed. K is too near its error, so which direction is easier isn't settled.", "In meV per magnetic atom, the energy along a less that along c is made of −0.0131 from spin–orbit coupling in second variation with smearing, −0.0041 from removing the smearing and +0.0153 from the dipolar fields between the atoms (without a sample's shape). Half the change in each element's spin–orbit energy is Cu −0.0005, Mn −0.0220, S +0.0094. That splits what two elements cause together equally between them, and would add up to the first part if second order were exact.", "Orbital moments are means over a site's atoms, projected on orthogonalised (Löwdin) atomic orbitals, in second variation, and positive where parallel to the atom's spin.", "The anisotropy field 2|K|/M would be 0.0167 T, but no field, magnetic hardness or energy product is given as a value, since K's sign isn't settled.", "The dipolar part is summed over the spin density of the run without spin–orbit coupling. It leaves out each atom's field on itself, taking an atom to be all the points that lie nearest to it. With touching spheres as the atoms, it would be +0.0149 meV per magnetic atom, in place of +0.0153.", "In its projected form, r²SCAN sees the spin density only along the direction that is being tested, so a tilt of the spins away from that direction has no exchange field. Symmetry lets the spins cant when they lie along some of these directions. The projected form leaves out the energy of that canting, which can exceed the whole anisotropy, and reverse its sign.", "The finest k-mesh has 6,615 points. The directions' energies are summed on it by tetrahedra, which have no smearing but converge more slowly with the k-mesh. The density, the spin and orbital moments and the elements' shares have a Gaussian smearing of 0.1 eV. The PAW data and the cutoff, of 528 eV, are the defaults of the DFT code.", "The remaining notes are on the crystal's structure and ground state.", "The Mn ions lie on a symmetry axis and, by a rough count from the net moment, may have their d level partly filled, and no run started from a Jahn–Teller distortion that alternates from ion to ion. So r²SCAN could have missed a gap that needs such a distortion, or an order of the orbitals or charges."]}, "run_times": {"this_property": ["r²SCAN single point (8 atoms, 245 k-points, spin-polarised): 39 s on 4 vCPUs (Intel Xeon).", "NumPy and SciPy, dipolar sum over the spin density: 8 s on 4 vCPUs (Intel Xeon).", "r²SCAN single point with force-theorem magnetic anisotropy, continued from the converged state, 2 runs (8 atoms, 245 k-points, spin-polarised): 4.8 min (1,960-point k-mesh for the non-self-consistent bands) and 8.3 min (6,615-point k-mesh for the non-self-consistent bands) on 4 vCPUs (Intel Xeon).", "Together these used 56 vCPU-minutes."]}}